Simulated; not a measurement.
{"formula": "TaMnGaC", "space_group": "P6_3mc", "property": "orbital make-up of the electronic states", "method": {"name": "r²SCAN, with Löwdin's projections of the states", "program": "our DFT code", "known_error": "In our tests on 61 crystals, our DFT code and VASP agreed within 0.05 eV on a centre and 1 point on a share nine times in ten, but another choice of orbitals often changes a share by 10 to 60% of itself, and typically moves a centre by 0.1 eV, or by 0.3 for an early metal's d and 0.7 for a metal's p."}, "notes": ["Our DFT code projects the states on free atoms' orbitals, made orthogonal by Löwdin's method, and our own script averages over energy, so counts and shares are approximate.", "A shell's centre is the mean energy of the middle 80% of its filled states, over all its element's atoms, and its marks are the means around their 10% and 90% points. Its count includes its share of the bonds, so a formally empty shell has one too.", "Energies are from the Fermi level, and states are counted down to −12 eV, or −17 for Ta 5d, Ga 4s, Ga 4p and C 2p. A shell may have gaps between its marks, so its centre is a mean and needn't be a level. Weight in a distant band can pull a mark far out, and the centre too.", "Densities of states are of both spins, and are converged to about 5%, except beside narrow peaks and in dips. Those at the Fermi level are averaged over about 0.1 eV, so beside a steep edge they take in its tail.", "The rest of the states lies in shells that aren't named, such as most elements' outer s, or in no orbital, as between the atoms. Most metals' empty p shells aren't projected on, so their neighbours' counts and shares take in part of that weight.", "These states are calculated without spin–orbit coupling, which would split Ta 5d.", "The remaining notes are on the crystal's structure and ground state.", "r²SCAN can give a metal moments that are too large, or that the real one lacks, and can choose the wrong order."], "values": {"filled_shells": {"Ta 5d": {"electrons_per_atom": 4.0, "centre_eV": -3.71, "lower_mark_eV": null, "upper_mark_eV": -0.9}, "Mn 3d": {"electrons_per_atom": 5.5, "centre_eV": -3.09, "lower_mark_eV": -5.4, "upper_mark_eV": -1.0}, "Ga 4s": {"electrons_per_atom": 1.2, "centre_eV": -6.75, "lower_mark_eV": -9.4, "upper_mark_eV": -3.3}, "Ga 4p": {"electrons_per_atom": 2.3, "centre_eV": -3.47, "lower_mark_eV": -8.0, "upper_mark_eV": -1.2}, "C 2p": {"electrons_per_atom": 3.4, "centre_eV": -4.97, "lower_mark_eV": -6.8, "upper_mark_eV": -2.3}}, "states_at_the_fermi_level_per_eV_per_atom": 0.21, "mean_states_per_eV_per_atom_in_ranges_from_the_fermi_level": {"−1.5 to 0 eV": 0.4, "−0.3 to 0 eV": 0.2, "0 to 0.3 eV": 0.32, "0 to 1.5 eV": 0.5}, "shares_at_the_fermi_level_percent": {"Mn 3d": 42, "Ta 5d": 32, "Ga 4p": 13, "C 2p": 7, "Ga 4s": 1, "the rest": 5}, "states_at_the_fermi_level_per_eV_per_atom_of_its_element": {"Ta 5d": 0.27, "Mn 3d": 0.36, "Ga 4s": 0.011, "Ga 4p": 0.11, "C 2p": 0.058}}, "structure": {"cell": {"a": 3.093, "c": 12.781}, "sites": [["Ta", "2b", "1/3", "2/3", 0], ["Mn", "2b", "1/3", "2/3", 0.324], ["Ga", "2b", "1/3", "2/3", 0.6703], ["C", "2a", 0, 0, 0.4084]], "relaxed_in": "r²SCAN", "starting_structure": "a calculated one from the Open Quantum Materials Database"}, "ground_state": {"method": "r²SCAN", "program": "our DFT code", "energy_above_hull_meV_per_atom": 141, "magnetic_order": "antiferromagnetic"}, "notes_on_the_results": {"notes": ["Part of Ta 5d lies far down, among the s bands, which pull its lower mark down to −9.0 eV, so that isn't given as a value.", "Within 1.5 eV of the Fermi level the density of states, per eV and atom and averaged over about 0.1 eV, is highest (0.75) at −1.00 eV. It stays above half of that from −2.48 to −0.68 eV, which reaches beyond those 1.5 eV. Within 1.5 eV of the Fermi level it is lowest (0.19) at −0.10 eV."]}, "run_times": {"this_property": ["Our DFT code, r²SCAN single point with density of states (8 atoms, 507 k-points, 3,456-point k-mesh for the density of states, spin-polarised): 37 s on 16 vCPUs (Intel Xeon)."]}}